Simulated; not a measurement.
{"material": "AlN with Zn on 16.7% of the cation sites and Ti on 16.7% of the cation sites, as a (0001) film at -1% biaxial strain", "series": ["AlN with 8 X on cation sites and 8 Ti on cation sites, in a cell of 48 formula units, as a film at -1% strain: the element X changes", "AlN with n Zn on cation sites and n Ti on cation sites, in a cell of 48 formula units, as a film at -1% strain: the number n changes", "AlN with 8 Zn on cation sites and 8 Ti on cation sites, in a cell of 48 formula units, as a film: the strain changes", "AlN with 8 Zn on cation sites and 8 X on cation sites, in a cell of 48 formula units, as a film at -1% strain: the element X changes"], "method": "Plane-wave PAW DFT in our DFT code, with static nuclei, in a neutral periodic cell of 48 formula units, Al32Zn8Ti8N48. Structures were searched with the learned potential PET-MAD, which also proposed the steps, and relaxed on r²SCAN+rVV10's forces at the k-point (¼, ¼, ¼). Values in r²SCAN, PBEsol and LDA are each relaxed again in that functional, on its own lattice, and HSE06's are single points on the r²SCAN+rVV10 structures. Energies, gaps and charges are taken on four k-points that include Γ, after a search for lower electronic states, which also tries spin in the main method, and in the others if the gap is narrow. A gap is between the last filled and the first empty level there, a defect's included. The smooth cutoff is centred at 570 eV, or 510 eV in HSE06. The film is a bulk cell with no surfaces, whose plane is held at this strain from the same composition's stress-free wurtzite phase (positive is tensile). Its height is free. The cations are in one fixed quasi-random arrangement. Coordinations are Hoppe's effective ones, with their weighted bond lengths. The dopants' and vacancies' sites aren't searched again in the reversed state, so it can differ in energy. Uniform reversal is a climbing elastic band on which the columns of atoms along c are held in step. The atoms are otherwise free. A barrier is its top over the starting state. That top wasn't tested for a second unstable direction, so a lower way may lie beside it. The polarisation is half the charge that a reversal moves along c, by Berry phases. Those phases, and the images' and the reversed state's energies, are at (¼, ¼, ¼). The steepest slope is the field along c at which the band's own path would run downhill throughout. Nothing is relaxed in a field, so it only estimates the intrinsic coercive field. Real films switch by nuclei and moving walls, at lower fields. The free path holds no atoms, and its barrier depends on the cell's size. It was searched with PET-MAD, on which its way between the saddles rests. The other methods have only the saddle that is highest in the main one.", "known_errors": ["The checks against measurements give mean differences, for r²SCAN+rVV10 unless another method is named. Our marks were set beforehand. A value's is in brackets, and changes between compositions or stresses have to be within 50% of their size, with 80% going the right way.", "The polarisation, against the remanent one of AlScN, AlBN, AlYN, AlGdN, GaScN and ZnMgO films: 7% off on 15 values (mark 10%); the changes are 37% off; 6 of 6 go the right way. This met our marks.", "The steepest slope of a uniform reversal's energy against its polarisation, in stress-free cells, against alloy films' coercive fields: 4.0 times as large on 9 values (mark 50%). This missed our marks. In clamped AlScN it's 6 times. Films switch by nuclei and moving walls.", "That slope's relative changes, against those of coercive fields: the changes are 39% off; 12 of 14 go the right way. This met our marks.", "Barriers have no measured values. Other dopants weren't checked, nor the effects of vacancies.", "VASP's r²SCAN+rVV10 differs by 1% on 6 barriers (of 228 meV per formula unit on average).", "In undoped crystals, on 24 barriers (of 409 meV per formula unit on average), the differences from the RPA are 3% for r²SCAN+rVV10, 4% for r²SCAN, 8% for PBEsol, 4% for LDA and 2% for HSE06.", "The free path is searched twice, the second time harder, and the lower sound one is kept. ", "Our DFT code warns that the Berry phases' mesh is coarse, but 2×2×4 k-points changed 7 polarisations by 0.2% at most.", "Another quasi-random arrangement of the dopants changed 12 uniform barriers by 4% on average, and 19 meV per formula unit at most."], "starting_state": {"r²SCAN+rVV10": {"a_A": 3.132, "c_A": 5.069, "c_over_a": 1.618, "mean_u": 0.3797, "least_and_most_buckling_of_a_column_A": [0.49, 0.69], "volume_per_cation_site_A3": 21.53, "by_element": {"Al": {"coordination": 3.9, "bond_A": 1.882, "bader_charge_e": 2.5}, "Zn": {"coordination": 3.9, "bond_A": 2.013, "bader_charge_e": 1.11}, "Ti": {"coordination": 3.9, "bond_A": 1.913, "bader_charge_e": 2.03}, "N": {"coordination": 3.9, "bond_A": 1.903, "bader_charge_e": -2.19}}, "mean_stress_in_the_plane_GPa": -4.0}, "gap_eV": {"r²SCAN+rVV10": 1.51, "HSE06": 2.42}}, "uniform_reversal": {"by the layered hexagonal structure": {"motion": "Each buckled layer flattens, and buckles the other way.", "barrier_meV_per_formula_unit": {"r²SCAN+rVV10": 401.4, "r²SCAN": 406.2, "PBEsol": 365.0, "LDA": 371.7, "HSE06": 403.7}, "polarisation_uC_per_cm2": {"r²SCAN+rVV10": 133.8, "r²SCAN": 133.5, "PBEsol": 133.1, "LDA": 135.3}, "steepest_slope_as_a_field_there_and_back_MV_per_cm": {"r²SCAN+rVV10": [32.9, 32.2], "r²SCAN": [33.1, 32.3], "PBEsol": [30.1, 29.3], "LDA": [31.2, 30.3]}, "reversed_state's_energy_meV_per_formula_unit": {"r²SCAN+rVV10": -2.3, "r²SCAN": -2.1, "PBEsol": -2.2, "LDA": -2.4}, "r²SCAN+rVV10": {"anions'_mean_travel_against_the_cations_A": 1.219, "effective_charge_of_an_anion_over_that_travel_e": -2.95, "images": {"charge_switched_uC_per_cm2": [0.0, 7.4, 20.0, 40.2, 67.3, 98.6, 131.9, 165.1, 198.0, 227.5, 248.5, 260.7, 267.6], "energy_meV_per_formula_unit": [0.0, 19.0, 72.7, 161.1, 272.0, 365.4, 401.4, 366.2, 269.8, 151.5, 62.1, 13.5, -2.3], "largest_force_left_eV_per_A": 0.07}}, "top": {"r²SCAN+rVV10": {"a_A": 3.132, "c_A": 4.569, "c_over_a": 1.459, "mean_u": 0.4991, "least_and_most_buckling_of_a_column_A": [-0.01, 0.01], "volume_per_cation_site_A3": 19.41, "by_element": {"Al": {"coordination": 3.4, "bond_A": 1.808, "bader_charge_e": 2.52}, "Zn": {"coordination": 3.3, "bond_A": 1.899, "bader_charge_e": 1.13}, "Ti": {"coordination": 3.7, "bond_A": 1.875, "bader_charge_e": 2.03}, "N": {"coordination": 3.4, "bond_A": 1.831, "bader_charge_e": -2.21}}, "mean_stress_in_the_plane_GPa": -35.7}, "gap_eV": {"r²SCAN+rVV10": 0.66, "HSE06": 1.64}}}}, "lowest_free_path_found": {"search": "PET-MAD relaxed 10 paths, towards 1 reversed state. The one that was kept, by its r²SCAN+rVV10 top, began as the route by the layered hexagonal structure, taken as a moving front. It has 19 high summits in PET-MAD, of which r²SCAN+rVV10 refined 1.", "barrier_meV_per_formula_unit": {"r²SCAN+rVV10": 89.1, "r²SCAN": 85.6, "PBEsol": 83.2, "LDA": 86.7, "HSE06": 84.9}, "r²SCAN+rVV10": {"barrier_eV_per_cell": 4.28, "barrier_over_the_lowest_uniform_one": 0.22, "columns_at_the_top": {"under a fifth of the way": 6, "on their way": 1, "over four fifths of the way": 17}}, "top": {"r²SCAN+rVV10": {"a_A": 3.132, "c_A": 5.123, "c_over_a": 1.636, "mean_u": 0.5571, "least_and_most_buckling_of_a_column_A": [-0.69, 0.66], "volume_per_cation_site_A3": 21.76, "by_element": {"Al": {"coordination": 3.9, "bond_A": 1.876, "bader_charge_e": 2.5}, "Zn": {"coordination": 3.8, "bond_A": 1.996, "bader_charge_e": 1.11}, "Ti": {"coordination": 3.9, "bond_A": 1.907, "bader_charge_e": 2.03}, "N": {"coordination": 3.8, "bond_A": 1.896, "bader_charge_e": -2.19}}, "mean_stress_in_the_plane_GPa": -6.0}, "gap_eV": {"r²SCAN+rVV10": 1.21, "HSE06": 2.12}}}, "changes": {"from": "AlN with Zn on 16.7% of the cation sites and Ti on 16.7% of the cation sites, as a (0001) film at 0% biaxial strain", "the barrier to uniform reversal by the layered hexagonal structure, in meV per formula unit": {"r²SCAN+rVV10": 73.2, "r²SCAN": 71.3, "PBEsol": 71.4, "LDA": 75.0, "HSE06": 71.8, "methods_agree_on_the_sign": "yes"}, "the barrier on the lowest free path found, in meV per formula unit": {"r²SCAN+rVV10": -2.0, "r²SCAN": -2.1, "PBEsol": -3.8, "LDA": -3.8, "HSE06": -3.2, "methods_agree_on_the_sign": "too close to tell"}, "the polarisation that reverses by the layered hexagonal structure, in μC/cm²": {"r²SCAN+rVV10": 5.0, "r²SCAN": 4.9, "PBEsol": 5.1, "LDA": 5.5, "methods_agree_on_the_sign": "yes"}}, "r²SCAN+rVV10_structure_at_the_top_by_the_layered_hexagonal_structure": {"cell_A": [[9.396, 0.0, 0.0], [0.0, 10.85, 0.0], [0.0, 0.0, 9.138]], "fractional_positions": {"Al": "0.9992 0.0067 0.9739; 0.1655 0.2498 0.9745; 0.9999 0.1650 0.2214; 0.9925 0.0023 0.4657; 0.1647 0.2489 0.4657; 0.0013 0.1659 0.7181; 0.1627 0.4149 0.7177; 0.9973 0.6734 0.2265; 0.1691 0.9234 0.2201; 0.9983 0.4996 0.4645; 0.9936 0.6667 0.7144; 0.1639 0.9234 0.7201; 0.3338 0.1655 0.2294; 0.4986 0.4091 0.2186; 0.5000 0.2469 0.4840; 0.3358 0.5012 0.9542; 0.5037 0.7466 0.9469; 0.4998 0.9213 0.2124; 0.5089 0.7520 0.4948; 0.5042 0.9197 0.7293; 0.8336 0.2466 0.9573; 0.6620 0.1631 0.2246; 0.6680 0.9973 0.4675; 0.8315 0.2463 0.4821; 0.6682 0.1607 0.7162; 0.8387 0.4137 0.7157; 0.6650 0.4950 0.9493; 0.8314 0.9215 0.2014; 0.6681 0.4985 0.4916; 0.8281 0.7561 0.4735; 0.6752 0.6670 0.7258; 0.8332 0.9189 0.7388", "Zn": "0.1687 0.4154 0.2217; 0.3364 0.0017 0.9645; 0.3403 0.0025 0.4761; 0.3262 0.1601 0.7096; 0.5010 0.4145 0.7235; 0.3323 0.6735 0.7202; 0.6627 0.0005 0.9729; 0.8274 0.7517 0.9654", "Ti": "0.0022 0.4986 0.9770; 0.1689 0.7547 0.9598; 0.1661 0.7552 0.4794; 0.4956 0.2483 0.9526; 0.3369 0.6674 0.2205; 0.3370 0.4975 0.4877; 0.8305 0.4102 0.2255; 0.6691 0.6658 0.2150", "N": "0.0004 0.0006 0.2173; 0.1628 0.2453 0.2179; 0.9975 0.1677 0.4687; 0.1606 0.4173 0.4837; 0.9983 0.0023 0.7214; 0.1581 0.2533 0.7212; 0.9988 0.1708 0.9701; 0.1719 0.4175 0.9547; 0.9952 0.5081 0.2138; 0.1620 0.7551 0.2203; 0.9948 0.6646 0.4670; 0.1567 0.9181 0.4684; 0.9976 0.5024 0.7266; 0.1548 0.7551 0.7180; 0.0024 0.6663 0.9724; 0.1576 0.9175 0.9705; 0.3333 0.9993 0.2202; 0.5018 0.2471 0.2147; 0.3329 0.1782 0.4510; 0.5070 0.4137 0.4563; 0.3338 0.9876 0.7193; 0.5047 0.2434 0.7235; 0.3294 0.1730 0.9882; 0.4984 0.4220 0.9842; 0.3404 0.5012 0.2279; 0.5054 0.7531 0.2201; 0.3418 0.6708 0.4545; 0.5086 0.9095 0.4652; 0.3274 0.5005 0.7108; 0.5119 0.7501 0.7214; 0.3393 0.6647 0.9856; 0.5009 0.9046 0.9750; 0.6673 0.0002 0.2349; 0.8309 0.2426 0.2204; 0.6666 0.1671 0.4725; 0.8344 0.4144 0.4658; 0.6699 0.9980 0.7043; 0.8334 0.2497 0.7181; 0.6695 0.1716 0.9669; 0.8296 0.4122 0.9750; 0.6641 0.4934 0.2211; 0.8345 0.7558 0.2349; 0.6677 0.6613 0.4645; 0.8349 0.9180 0.4675; 0.6782 0.5018 0.7192; 0.8341 0.7530 0.7042; 0.6615 0.6567 0.9758; 0.8404 0.9210 0.9713"}}, "run_times": ["one route's r²SCAN+rVV10 relaxations and elastic bands in our DFT code, with starts and steps from PET-MAD (96 atoms): 617 s on 8 vCPUs (AMD EPYC 9755).", "a search for paths with PET-MAD, and its r²SCAN+rVV10 saddles in our DFT code, 2 runs (96 atoms): 3,361 to 6,493 s each on 16 vCPUs (AMD EPYC 9755, Intel Xeon 6975P-C).", "r²SCAN+rVV10 single points in our DFT code, with a search for lower electronic states and Bader charges (96 atoms): 674 s on 8 vCPUs (AMD EPYC 9755).", "the phases, bands and saddle relaxed again in r²SCAN, in our DFT code, with steps from PET-MAD (96 atoms): 412 s on 8 vCPUs (AMD EPYC 9755).", "r²SCAN single points in our DFT code, with a search for lower electronic states (96 atoms): 336 s on 8 vCPUs (AMD EPYC 9755).", "the phases, bands and saddle relaxed again in PBEsol, in our DFT code, with steps from PET-MAD (96 atoms): 360 s on 8 vCPUs (AMD EPYC 9755).", "PBEsol single points in our DFT code, with a search for lower electronic states (96 atoms): 214 s on 8 vCPUs (AMD EPYC 9755).", "the phases, bands and saddle relaxed again in LDA, in our DFT code, with steps from PET-MAD (96 atoms): 547 s on 8 vCPUs (AMD EPYC 9755).", "LDA single points in our DFT code, with a search for lower electronic states (96 atoms): 260 s on 8 vCPUs (AMD EPYC 9755).", "HSE06 single points in our DFT code, with a search for lower electronic states (96 atoms): 75 s on one H100.", "r²SCAN+rVV10 single points in our DFT code, with a search for lower electronic states and Berry phases (96 atoms): 416 s on 8 vCPUs (AMD EPYC 9755).", "r²SCAN single points in our DFT code, with a search for lower electronic states and Berry phases (96 atoms): 404 s on 8 vCPUs (AMD EPYC 9755).", "PBEsol single points in our DFT code, with a search for lower electronic states and Berry phases (96 atoms): 146 s on 8 vCPUs (AMD EPYC 9755).", "LDA single points in our DFT code, with a search for lower electronic states and Berry phases (96 atoms): 169 s on 8 vCPUs (AMD EPYC 9755)."]}